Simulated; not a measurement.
{"formula": "La2O3", "space_group": "P-3m1", "property": "infrared spectrum", "method": {"name": "r²SCAN, from the harmonic vibrations at Γ and the Born charges", "program": "dft", "known_error": "In our tests of r²SCAN on 200 measured infrared and Raman lines of 41 crystals, half of the frequencies were within 1.6% and nine in ten within 7%, soft ones worst, but no intensity was compared with a measurement."}, "notes": ["By symmetry, the optical modes are 2A1g + 2Eg, seen in Raman spectra alone; and 2A2u + 2Eu, seen in infrared spectra alone.", "Only a few kinds of bond are examined in naming a mode's motion, so it may also stretch others.", "The lines are at their harmonic, transverse frequencies. Stability away from Γ wasn't calculated. Intensities are areas, averaged over directions and for a mole of the formula as it's written. A relative one has the largest as 100, and is null where symmetry forbids the line. Brackets give the direction of the field that is absorbed. Only the main shares of the kinetic energy are given.", "The remaining notes are on the crystal's structure and ground state.", "The gap in r²SCAN is typically 20 to 30% too narrow, by our tests."], "caution": "The crystal's structure or ground state is in some doubt; see the notes after the results.", "structure": {"cell": {"a": 3.935, "c": 6.126}, "sites": [["La", "2d", "1/3", "2/3", 0.2461], ["O", "1a", 0, 0, 0], ["O", "2d", "1/3", "2/3", 0.6461]], "relaxed_in": "r²SCAN", "starting_structure": "a calculated one from the Alexandria database"}, "values": {"infrared_active_lines": 4, "strongest_line_cm-1": 186, "its_intensity_km_per_mol": 2049, "total_intensity_km_per_mol": 4763, "highest_polar_longitudinal_frequency_cm-1": 558, "lines": [{"frequency_cm-1": 102, "symmetry": "Eg", "relative_intensity": null, "raman_active": true, "kinetic_energy": "La 98%"}, {"frequency_cm-1": 186, "symmetry": "Eu (⊥ c)", "relative_intensity": 100, "raman_active": false, "kinetic_energy": "O 91%", "motion": "stretches La–O"}, {"frequency_cm-1": 189, "symmetry": "A1g", "relative_intensity": null, "raman_active": true, "kinetic_energy": "La 94%"}, {"frequency_cm-1": 190, "symmetry": "A2u (∥ c)", "relative_intensity": 63, "raman_active": false, "kinetic_energy": "O 86%", "motion": "stretches La–O"}, {"frequency_cm-1": 358, "symmetry": "Eu (⊥ c)", "relative_intensity": 65, "raman_active": false, "kinetic_energy": "O 95%"}, {"frequency_cm-1": 391, "symmetry": "Eg", "relative_intensity": null, "raman_active": true, "kinetic_energy": "O 98%"}, {"frequency_cm-1": 392, "symmetry": "A1g", "relative_intensity": null, "raman_active": true, "kinetic_energy": "O 94%"}, {"frequency_cm-1": 441, "symmetry": "A2u (∥ c)", "relative_intensity": 5, "raman_active": false, "kinetic_energy": "O 99%"}]}, "ground_state": {"method": "r²SCAN", "program": "dft", "energy_above_hull_meV_per_atom": 0, "magnetic_order": "none"}, "notes_on_the_results": {"notes": ["The Born charges, as means over directions and each element's atoms, are 4.08 for La and −2.72 for O.", "The remaining notes are on the crystal's structure and ground state.", "The crystal's relaxation moved far from the starting structure.", "The crystal's relaxation began in space group C2/m with 15 atoms in the primitive cell, and ended within 0.03 Å of the higher symmetry of space group P-3m1."]}, "run_times": {"this_property": ["r²SCAN DFPT Γ-point phonons, permittivity and Born charges with their ground state (5 atoms, 144 k-points, further k-points of its own for the field's response): 18 s on 4 vCPUs (AMD EPYC)."]}}